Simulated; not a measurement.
{"formula": "La2AgGaTe5", "space_group": "Cmc2_1", "property": "refractive index and optical absorption", "method": {"name": "r²SCAN+rVV10 by independent particles, moved to HSE06's gap, without excitons, local fields, phonons or spin–orbit coupling", "program": "dft", "known_error": "In our tests on 54 crystals with direct gaps over 1.2 eV, it missed the refractive index measured below the gap by 3% on average, while Abbe numbers were about a quarter too high, and absorption near the edge was often only half the measured."}, "notes": ["If p, d or f levels of Te form a band edge, spin–orbit coupling mixes them, which can brighten a weak or forbidden transition, though not one that parity forbids, and can shrink the spread between polarisations. r²SCAN+rVV10 misplaces the f levels of La, so the transitions from or to them are unreliable.", "The onsets share the error of HSE06's gap. In our tests on 80 compounds of Cu or Ag, HSE06 missed the measured gap by 0.35 eV on average, and was usually too narrow.", "Coordinates of k are in the reciprocal axes of the conventional cell.", "The remaining notes are on the crystal's structure and ground state.", "r²SCAN+rVV10 puts Cu's and Ag's filled d levels too high, so such a compound's gap is typically 0.6 to 1.1 eV too narrow, and can close."], "caution": "Some of these results are doubtful; see the notes after them.", "values": {"refractive_index_at_long_wavelengths": 3.36, "electronic_permittivity": 11.3, "refractive_index_at_589_nm": 3.86, "refractive_index_at_589_nm_by_polarisation": {"along a": 3.94, "along b": 3.77, "along c": 3.86}, "birefringence_at_long_wavelengths": 0.123, "birefringence_at_589_nm": 0.169, "abbe_number": null, "onset_of_direct_absorption_at_1_per_μm_eV": 1.14, "onset_above_band_gap_eV": 0.22, "onset_of_direct_absorption_at_10_per_μm_eV": 1.88, "direct_absorption_at_589_nm_per_μm": 16, "efficiency_of_an_ideal_solar_cell_0.5_μm_thick_by_direct_absorption_percent": 24.5}, "structure": {"cell": {"a": 4.332, "b": 19.731, "c": 12.774}, "sites": [["Ag", "4a", 0, 0.2228, 0], ["La", "4a", 0, 0.1185, 0.3383], ["La", "4a", 0, 0.1283, 0.7224], ["Ga", "4a", 0, 0.4282, 0.5674], ["Te", "4a", 0, 0.0415, 0.9557], ["Te", "4a", 0, 0.2879, 0.3511], ["Te", "4a", 0, 0.3132, 0.6675], ["Te", "4a", 0, 0.3638, 0.0272], ["Te", "4a", 0, 0.4982, 0.7433]], "relaxed_in": "r²SCAN+rVV10", "starting_structure": "a calculated one from the Alexandria database"}, "ground_state": {"method": "r²SCAN+rVV10", "program": "dft", "energy_above_hull_meV_per_atom": 45, "magnetic_order": "none"}, "notes_on_the_results": {"notes": ["Every transition is moved up by 0.34 eV, which makes the least direct gap 1.03 eV, as in HSE06. The band gap in HSE06 is 0.92 eV, and without phonons nothing is absorbed between the two.", "The transition across r²SCAN+rVV10's least direct gap, at the zone-boundary point k = (0, 1, 0), is forbidden or nearly so: its Kane energy 2|p|²/m is under 0.01 eV. The first transition at that point whose mean Kane energy is 1 eV or more lies 1.18 eV higher.", "Some polarisation reaches 1 per μm at 1.11 eV, and at 1.20 eV all of them do, a spread of 0.09 eV. By axis, it is first reached at 1.11 eV along a, 1.13 eV along b and 1.20 eV along c.", "Up to 8 eV, the mean ε₂, smoothed by 0.1 eV, has peaks of 13 at 3.0 eV and 15 at 3.9 eV.", "Light of 589 nm lies above the direct gap, so the index there is the real part of a complex one, which we haven't tested and which can change fast with the wavelength. The mean index doesn't rise from 656 nm to 486, where it is 4.03 and 3.98, so it has no Abbe number.", "Sunlight (AM1.5G) offers 52.1 mA/cm² above the band gap of 0.92 eV, of which a film 500 nm thick on a mirror, with no reflection at its front, absorbs 42.4 by direct transitions. With only the radiative loss of a perfect absorber with that gap, a film's efficiency would be 24.5%.", "Spin–orbit coupling, which is left out, narrows the least direct gap by 0.11 eV, and may move the onsets by as much."]}, "run_times": {"this_property": ["HSE06 single point with band energies (18 atoms, 24 k-points, bands at 5 k-points): 43 s on 32 vCPUs (AMD EPYC).", "HSE06 single point (18 atoms, 24 k-points): 39 s on 32 vCPUs (AMD EPYC).", "r²SCAN+rVV10 single point with independent-particle optics (18 atoms, 81 k-points, 278 bands, k·p interpolation between the k-points): 86 s on 16 vCPUs (AMD EPYC).", "r²SCAN+rVV10 single point with independent-particle optics (18 atoms, 81 k-points, 1 k-point for the optics, 77 empty bands): 51 s on 16 vCPUs (AMD EPYC).", "Together these used 80 vCPU-minutes."]}}